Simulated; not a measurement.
{"formula": "SrCaSe2", "space_group": "P6_3/mmc", "property": "Bader charges", "method": {"name": "r²SCAN+rVV10, with Bader's analysis of the density", "program": "our DFT code", "known_error": "In our tests on over 100 crystals, our DFT code's and VASP's mean charges of an element differed by 0.01 e in the median, and by about 0.3 e at most, in perchlorates, where our DFT code's match a calculation with all the electrons."}, "notes": ["A Bader charge is not an oxidation state: in a salt it's usually smaller, and in an alloy it also counts how the atoms share the space.", "Our own script averages the atoms' charges, and gives any maximum of the density on a bond between two like atoms of a non-metal or metalloid to those atoms.", "The remaining notes are on the crystal's structure and ground state.", "The gap in r²SCAN+rVV10 is typically 20 to 30% too narrow, by our tests."], "caution": "The crystal's structure or ground state is in some doubt; see the notes after the results.", "structure": {"cell": {"a": 4.241, "c": 14.414}, "sites": [["Sr", "2c", "1/3", "2/3", 0.25], ["Ca", "2a", 0, 0, 0], ["Se", "4f", "1/3", "2/3", 0.6166]], "relaxed_in": "r²SCAN+rVV10", "starting_structure": "a calculated one from the Alexandria database"}, "values": {"mean_charges_e": {"Sr": 1.49, "Ca": 1.5, "Se": -1.5}, "mean_basin_volumes_Å3": {"Sr": 20.0, "Ca": 13.9, "Se": 39.1}}, "ground_state": {"method": "r²SCAN+rVV10", "program": "our DFT code", "energy_above_hull_meV_per_atom": 62, "magnetic_order": "none"}, "notes_on_the_results": {"notes": ["The remaining notes are on the crystal's structure and ground state.", "Another structure of this formula, one from Alexandria in space group R-3m, lies 52 meV per atom below the crystal."]}, "run_times": {"this_property": ["Our DFT code, r²SCAN+rVV10 single point with Bader charges (8 atoms, 243 k-points): 19 s on 4 vCPUs (Intel Xeon)."]}}